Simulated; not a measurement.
{"formula": "Pt2Ge3", "space_group": "Pnma", "property": "surface energy and work function", "of": {"face": "(0 0 1)", "termination": "Ge, with Ge at 0.16 Å and Ge at 0.61 Å beneath it as cut"}, "method": {"name": "r²SCAN on a slab", "program": "our DFT code", "known_error": "In our r²SCAN tests, work functions were 0.2 eV too low on average and up to 0.7 (37 faces of 16 crystals), and five elements' mean surface energies within 21% of measurement; compounds' are untested."}, "notes": ["The surface stress is rough: in our test on one face of a metal, it went from 0.8 to 1.9 N/m with the mesh and the thickness.", "The cut breaks 14.1 Pt–Ge (2.49 to 2.63 Å) and 3.5 Pt–Pt (3.00 Å) bonds per nm², for the two new faces together.", "The slab is bare and stoichiometric. A learned potential (PET-OMat) chose its cut and starting positions, from which r²SCAN relaxed it. A reconstruction may have been missed, and no other thickness was tried.", "The values leave out spin–orbit coupling."], "structure": {"cell": {"a": 16.414, "b": 3.452, "c": 6.212}, "sites": [["Pt", "4c", 0.0067, 0.25, 0.1964], ["Pt", "4c", 0.3295, 0.25, 0.2077], ["Ge", "4c", 0.0707, 0.25, 0.5621], ["Ge", "4c", 0.2682, 0.25, 0.8401], ["Ge", "4c", 0.3883, 0.25, 0.5885]], "relaxed_in": "r²SCAN", "starting_structure": "a calculated one from the Materials Project", "slab": {"atoms": 80, "thickness_A": 12.4, "surface_cell": {"a": 6.9, "b": 16.41, "gamma": 90.0}}}, "values": {"surface_energy_J_per_m2": 1.1, "work_function_eV": 4.65, "tensile_surface_stress_averaged_over_directions_N_per_m": -1.7, "outer_atoms_move_out_from_slab_middle_A": {"Ge": {"least": -0.36, "greatest": -0.21}}}, "ground_state": {"method": "r²SCAN", "program": "our DFT code", "energy_above_hull_meV_per_atom": 0, "magnetic_order": "none"}, "notes_on_the_results": {"notes": ["Relaxing forms new Ge–Ge bonds of 2.80 Å, and doubles the face's cell.", "The remaining notes are on the crystal's structure and ground state.", "An estimate puts this formula's other structure higher. It rests on a stored DFT result in ABINIT's r²SCAN, shifted by a fit to the scale of our DFT code's r²SCAN. Only the shift depends on a structure that a learned potential relaxed."]}, "run_times": {"this_property": ["The learned potential PET-OMat, first guess at the structure, which DFT may not use (20 atoms): 11 s on 4 vCPUs (AMD EPYC).", "The learned potential PET-OMat, screening and relaxations of candidate slabs, 4 runs: from 98 s (at most 112 atoms, 1 face) to 4.2 min (at most 112 atoms, 13 faces) on 16 vCPUs (AMD EPYC), summing to 12 min.", "Our DFT code, r²SCAN relaxation in a fixed cell, 4 runs (cell with vacuum): from 44 s (20 atoms, 66 k-points, 5 steps) to 5.0 min (80 atoms, 18 k-points, 6 steps) on 16 vCPUs (AMD EPYC), summing to 10 min.", "Our DFT code, r²SCAN single point, 8 runs: from 45 s (20 atoms, 576 k-points) to 4.9 min (80 atoms, 32 k-points, cell with vacuum) on 16 vCPUs (AMD EPYC), summing to 16 min.", "Together these used 10 vCPU-hours.", "These runs were for 4 cuts of its faces together."]}}